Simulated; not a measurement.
{"material": "CuSe₂ on SiGe(110)", "family": "metallic compounds on silicon and germanium", "design": {"semiconductor": "SiGe", "face": "(110)", "contact": "CuSe2"}, "name": "CuSe₂ on SiGe(110)", "semiconductor": "SiGe", "semiconductor_face": "(110)", "contact": "CuSe2", "contact_structure": "relaxed from COD 4105298", "contact_space_group": "Pnnm", "spin": "none, so any magnetic order is left out", "terminating_element": null, "segregated_element": null, "method": "Periodic cells of alternating semiconductor and contact, each with two interfaces and its own orientation of the contact, which takes the strain. The learned potential PET-MAD chose each cell's endings and arrangement. Our DFT code then relaxed all but the semiconductor's middle in r²SCAN (PAW, 480 eV). A barrier joins r²SCAN's Fermi level to the bulk's HSE06 band edges through the electrostatic potential in that middle, with spin–orbit coupling in the valence edge. It and the interface energy are means of the cell's two interfaces. The interface energy is against the bulk semiconductor and the strained contact, whose strain energy is the learned potential's, at the chemical potentials given, which are in the middle of any range that is left free, and against the pure element for any added atoms. That with no reservoir has each cell at the potentials that favour it least, of those that the two crystals allow. A relaxation has settled once its forces are under 0.12 eV/Å and the next step promises under 0.03 eV, or once they are under 0.35 eV/Å and two steps have gained under 0.03 eV.", "check_against_measurements": {"summary": "This method failed its comparison with measurements on such contacts. Against published barriers of 12 compound contacts on Si and Ge, half of them sputtered nitrides and most with one reading, it was 0.30 eV off (root mean square). The difference between two contacts was 0.36 eV off, which is worse than the 0.26 eV of predicting none, and had the right sign in only 7 of 18 pairs that differ by 0.2 eV or more. Three of the nitrides, including the worst miss, had an amorphous layer at the interface, which the calculation lacks, but it fails without them too. SiGe and interface energies are unchecked. So these values are this method's, and aren't known to be a real contact's.", "properties": {}}, "notes": ["every interface is clean and at 0 K; the search lets the outer 3 to 4 Å of each crystal mix, which for a reactive metal can take up most or all of the contact, as that may be only 11 Å thick", "the search is short and can miss the lowest arrangement, and the barriers have no image lowering or band bending", "the k-mesh is shifted to leave out the zone's centre, so states at a band's very edge aren't sampled; a negative barrier means that the Fermi level lies in the band, and its size is rough", "VASP supplied the band edges' small steps from the k-mesh to the true extrema, and the spin–orbit shift", "SiGe is an ordered crystal, which stands for the alloy with equal parts"], "caution": "Some of these results are doubtful; see the notes after them.", "electron_barrier_eV": 0.35, "hole_barrier_eV": 0.69, "hse06_band_gap_eV": 1.03, "interface_energy_J_per_m2": 0.2, "interface_energy_with_no_reservoir_J_per_m2": 0.26, "values_are": "means over the cells", "cells_without_a_result": 0, "barrier_standard_error_eV": 0.14, "barrier_standard_error_is": "from the difference between a cell's two interfaces", "chemical_potentials_against_the_elements_eV": {"Si": 0.01, "Ge": 0.01, "Cu": -0.21, "Se": -0.1}, "cells": [{"contact_face": "(110)", "contact_strains_percent": [-1.7, -2.0], "area_angstrom2": 87.0, "formula": "Cu18Ge59Se40Si58", "electron_barrier_eV": 0.45, "hole_barrier_eV": 0.58, "interface_energy_J_per_m2": 0.25, "rough_electron_barriers_at_the_semiconductors_upper_and_lower_faces_from_the_field_in_its_middle_eV": [0.53, 0.38], "k_mesh": [4, 2, 1], "largest_force_eV_per_angstrom": 0.046, "relaxation_settled": true, "thickest_mixed_layer_angstrom": 0.9, "contact_atoms": 58, "contact_atoms_over_3.6_angstrom_from_the_semiconductors": 43, "structure_from_the_learned_potential": {"lattice_angstrom": [[7.841, 0.0, 0.0], [0.0, 11.089, 0.0], [3.615, 5.239, 42.819]], "species": ["Se", "Se", "Se", "Cu", "Cu", "Cu", "Cu", "Cu", "Cu", "Se", "Se", "Se", "Se", "Se", "Se", "Se", "Si", "Ge", "Si", "Si", "Ge", "Si", "Ge", "Ge", "Si", "Ge", "Si", "Ge", "Ge", "Si", "Ge", "Si", "Ge", "Ge", "Si", "Si", "Si", "Si", "Ge", "Ge", "Si", "Si", "Ge", "Ge", "Ge", "Si", "Si", "Ge", "Si", "Si", "Si", "Si", "Ge", "Ge", "Ge", "Ge", "Si", "Si", "Si", "Si", "Ge", "Ge", "Ge", "Ge", "Si", "Si", "Si", "Si", "Ge", "Ge", "Ge", "Ge", "Si", "Si", "Si", "Si", "Ge", "Ge", "Ge", "Ge", "Si", "Si", "Si", "Si", "Ge", "Ge", "Ge", "Ge", "Si", "Si", "Si", "Si", "Ge", "Ge", "Ge", "Ge", "Si", "Si", "Si", "Si", "Ge", "Ge", "Ge", "Ge", "Ge", "Ge", "Ge", "Si", "Ge", "Si", "Si", "Si", "Si", "Si", "Ge", "Ge", "Si", "Ge", "Si", "Ge", "Ge", "Ge", "Si", "Ge", "Si", "Si", "Si", "Ge", "Se", "Ge", "Si", "Se", "Ge", "Si", "Ge", "Se", "Se", "Se", "Se", "Se", "Se", "Se", "Cu", "Cu", "Cu", "Cu", "Cu", "Cu", "Se", "Se", "Se", "Se", "Se", "Se", "Se", "Se", "Se", "Se", "Se", "Se", "Cu", "Cu", "Cu", "Cu", "Cu", "Cu", "Se", "Se", "Se", "Se", "Se", "Se", "Se", "Se", "Se"], "cartesian_positions_angstrom": [[0.85, 10.901, -18.494], [1.156, 3.503, -18.476], [0.785, 7.226, -18.395], [6.693, 3.716, -17.903], [2.459, 1.553, -18.199], [2.455, 5.484, -18.037], [2.375, 9.037, -18.075], [6.204, 11.205, -17.996], [6.128, 7.363, -17.978], [3.78, 7.34, -17.077], [3.998, 0.437, -16.782], [5.775, 8.221, -15.746], [3.348, 4.091, -15.673], [7.389, 3.834, -15.391], [7.054, 0.234, -15.205], [1.608, 8.804, -15.15], [3.932, 1.886, -15.069], [6.111, 2.161, -14.153], [0.834, 10.532, -13.822], [3.734, 5.483, -13.835], [5.719, 6.854, -13.785], [7.674, 5.471, -13.735], [1.783, 6.914, -13.643], [2.679, 0.847, -13.282], [5.731, 8.436, -11.931], [3.738, 9.907, -11.872], [5.98, 2.805, -11.812], [3.951, 4.139, -11.812], [7.822, 9.638, -11.776], [2.078, 2.642, -11.748], [0.117, 4.124, -11.752], [1.931, 8.269, -11.656], [5.862, 6.998, -9.92], [5.881, 1.358, -9.862], [0.008, 11.077, -9.846], [3.959, 5.527, -9.84], [0.009, 5.578, -9.836], [3.9, 11.076, -9.785], [2.003, 6.899, -9.725], [1.963, 1.391, -9.727], [5.887, 2.76, -7.885], [5.893, 8.302, -7.882], [7.819, 4.188, -7.861], [7.848, 9.698, -7.867], [3.936, 4.151, -7.863], [1.977, 8.321, -7.81], [1.941, 2.805, -7.816], [3.945, 9.695, -7.829], [0.001, -0.005, -5.894], [-0.007, 5.547, -5.881], [3.927, 0.006, -5.88], [3.93, 5.538, -5.893], [5.884, 6.936, -5.896], [5.889, 1.39, -5.898], [1.965, 6.922, -5.868], [1.96, 1.39, -5.876], [1.96, 2.772, -3.921], [1.96, 8.317, -3.921], [5.881, 2.772, -3.921], [5.881, 8.317, -3.921], [0.0, 9.703, -3.921], [0.0, 4.158, -3.921], [3.921, 9.703, -3.921], [3.921, 4.158, -3.921], [3.921, 5.545, -1.96], [3.921, 0.0, -1.96], [0.0, 5.545, -1.96], [0.0, 0.0, -1.96], [1.96, 1.386, -1.96], [1.96, 6.931, -1.96], [5.881, 1.386, -1.96], [5.881, 6.931, -1.96], [5.881, 8.317, 0.0], [5.881, 2.772, 0.0], [1.96, 8.317, 0.0], [1.96, 2.772, 0.0], [3.921, 4.158, 0.0], [3.921, 9.703, 0.0], [0.0, 4.158, 0.0], [0.0, 9.703, 0.0], [0.0, 0.0, 1.96], [0.0, 5.545, 1.96], [3.921, 0.0, 1.96], [3.921, 5.545, 1.96], [5.881, 6.931, 1.96], [5.881, 1.386, 1.96], [1.96, 6.931, 1.96], [1.96, 1.386, 1.96], [1.96, 2.772, 3.921], [1.96, 8.317, 3.921], [5.881, 2.772, 3.921], [5.881, 8.317, 3.921], [0.0, 9.703, 3.921], [0.0, 4.158, 3.921], [3.921, 9.703, 3.921], [3.921, 4.158, 3.921], [3.92, 5.545, 5.861], [3.913, 0.002, 5.897], [-0.002, 5.535, 5.901], [0.0, 0.017, 5.856], [1.96, 1.396, 5.902], [1.96, 6.931, 5.889], [5.879, 1.387, 5.894], [5.879, 6.936, 5.89], [3.929, 4.136, 7.789], [-0.004, 9.717, 7.794], [0.006, 4.133, 7.868], [5.866, 8.353, 7.838], [3.899, 9.735, 7.889], [1.946, 8.326, 7.854], [5.886, 2.744, 7.884], [1.968, 2.744, 7.907], [3.939, 5.586, 9.671], [0.0, 11.052, 9.775], [5.902, 6.96, 9.776], [1.948, 6.909, 9.794], [7.813, 5.526, 9.825], [5.891, 1.372, 9.886], [3.921, 11.088, 9.909], [1.925, 1.39, 9.936], [3.812, 4.162, 11.538], [0.032, 9.589, 11.669], [2.06, 8.25, 11.799], [3.998, 9.627, 11.832], [1.819, 2.937, 11.836], [5.778, 2.8, 11.838], [5.964, 8.179, 11.856], [7.608, 4.365, 11.95], [0.174, 0.216, 13.32], [6.313, 6.26, 13.369], [3.983, 5.558, 13.411], [2.162, 6.992, 13.737], [5.954, 1.335, 13.827], [4.316, 10.69, 13.965], [2.244, 2.589, 14.201], [0.35, 3.656, 14.964], [4.033, 4.03, 15.126], [2.688, 0.474, 15.327], [4.879, 8.872, 15.308], [7.23, 9.185, 15.827], [6.404, 6.014, 15.748], [6.092, 1.561, 16.314], [7.854, 7.249, 17.149], [7.592, 10.971, 17.341], [7.679, 3.225, 17.257], [3.891, 1.299, 17.339], [3.645, 5.014, 17.347], [3.872, 8.869, 17.455], [1.3, 5.218, 17.809], [1.555, 8.942, 17.936], [1.466, 1.481, 18.071], [4.296, 10.652, 18.964], [4.216, 3.234, 18.839], [4.278, 6.901, 18.706], [6.562, 10.758, 19.509], [6.498, 3.325, 19.357], [6.533, 7.018, 19.314], [1.566, 8.84, 20.304], [1.491, 1.471, 20.429], [1.494, 5.205, 20.203], [3.044, 10.686, 21.203], [3.0, 3.328, 21.122], [3.072, 7.0, 21.069], [6.959, 8.851, 21.055], [6.905, 1.493, 21.194], [6.945, 5.219, 21.009], [4.581, 8.832, 21.929], [4.502, 1.446, 22.025], [4.488, 5.139, 21.912], [7.381, 10.639, 22.812], [7.286, 3.432, 22.717], [7.412, 7.064, 22.686], [1.789, 10.7, 23.46], [1.692, 3.448, 23.373], [1.809, 7.209, 23.367]]}, "structure_relaxed_in_r2scan": {"lattice_angstrom": [[7.841, 0.0, 0.0], [0.0, 11.089, 0.0], [3.605, 5.238, 42.814]], "species": ["Se", "Se", "Se", "Cu", "Cu", "Cu", "Cu", "Cu", "Cu", "Se", "Se", "Se", "Se", "Se", "Se", "Se", "Si", "Ge", "Si", "Si", "Ge", "Si", "Ge", "Ge", "Si", "Ge", "Si", "Ge", "Ge", "Si", "Ge", "Si", "Ge", "Ge", "Si", "Si", "Si", "Si", "Ge", "Ge", "Si", "Si", "Ge", "Ge", "Ge", "Si", "Si", "Ge", "Si", "Si", "Si", "Si", "Ge", "Ge", "Ge", "Ge", "Si", "Si", "Si", "Si", "Ge", "Ge", "Ge", "Ge", "Si", "Si", "Si", "Si", "Ge", "Ge", "Ge", "Ge", "Si", "Si", "Si", "Si", "Ge", "Ge", "Ge", "Ge", "Si", "Si", "Si", "Si", "Ge", "Ge", "Ge", "Ge", "Si", "Si", "Si", "Si", "Ge", "Ge", "Ge", "Ge", "Si", "Si", "Si", "Si", "Ge", "Ge", "Ge", "Ge", "Ge", "Ge", "Ge", "Si", "Ge", "Si", "Si", "Si", "Si", "Si", "Ge", "Ge", "Si", "Ge", "Si", "Ge", "Ge", "Ge", "Si", "Ge", "Si", "Si", "Si", "Ge", "Se", "Ge", "Si", "Se", "Ge", "Si", "Ge", "Se", "Se", "Se", "Se", "Se", "Se", "Se", "Cu", "Cu", "Cu", "Cu", "Cu", "Cu", "Se", "Se", "Se", "Se", "Se", "Se", "Se", "Se", "Se", "Se", "Se", "Se", "Cu", "Cu", "Cu", "Cu", "Cu", "Cu", "Se", "Se", "Se", "Se", "Se", "Se", "Se", "Se", "Se"], "cartesian_positions_angstrom": [[0.86, 10.917, -18.538], [1.18, 3.519, -18.498], [0.799, 7.237, -18.396], [6.706, 3.681, -17.909], [2.474, 1.568, -18.208], [2.46, 5.5, -18.064], [2.372, 9.058, -18.09], [6.151, 11.193, -17.944], [6.098, 7.347, -17.956], [3.741, 7.328, -17.092], [3.97, 0.419, -16.757], [5.788, 8.21, -15.736], [3.361, 4.065, -15.663], [7.375, 3.84, -15.397], [7.042, 0.235, -15.198], [1.625, 8.818, -15.146], [3.931, 1.871, -15.044], [6.114, 2.156, -14.144], [0.813, 10.528, -13.818], [3.74, 5.485, -13.835], [5.728, 6.858, -13.777], [7.68, 5.47, -13.734], [1.79, 6.911, -13.656], [2.672, 0.827, -13.268], [5.727, 8.43, -11.916], [3.724, 9.895, -11.872], [5.967, 2.809, -11.801], [3.935, 4.155, -11.808], [7.815, 9.638, -11.767], [2.074, 2.643, -11.745], [0.112, 4.124, -11.756], [1.914, 8.257, -11.662], [5.857, 6.999, -9.906], [5.872, 1.349, -9.863], [0.01, 11.079, -9.834], [3.955, 5.532, -9.826], [0.01, 5.577, -9.832], [3.89, 11.067, -9.784], [2.001, 6.901, -9.73], [1.962, 1.395, -9.721], [5.885, 2.754, -7.883], [5.892, 8.304, -7.87], [7.814, 4.186, -7.859], [7.844, 9.701, -7.859], [3.939, 4.152, -7.858], [1.972, 8.32, -7.812], [1.944, 2.806, -7.812], [3.939, 9.694, -7.827], [0.003, -0.005, -5.889], [-0.009, 5.546, -5.881], [3.928, 0.006, -5.88], [3.93, 5.54, -5.891], [5.882, 6.935, -5.89], [5.89, 1.388, -5.896], [1.961, 6.922, -5.87], [1.959, 1.392, -5.875], [1.96, 2.772, -3.921], [1.96, 8.317, -3.921], [5.881, 2.772, -3.921], [5.881, 8.317, -3.921], [0.0, 9.703, -3.921], [0.0, 4.158, -3.921], [3.921, 9.703, -3.921], [3.921, 4.158, -3.921], [3.921, 5.545, -1.96], [3.921, 0.0, -1.96], [0.0, 5.545, -1.96], [0.0, 0.0, -1.96], [1.96, 1.386, -1.96], [1.96, 6.931, -1.96], [5.881, 1.386, -1.96], [5.881, 6.931, -1.96], [5.881, 8.317, 0.0], [5.881, 2.772, 0.0], [1.96, 8.317, 0.0], [1.96, 2.772, 0.0], [3.921, 4.158, 0.0], [3.921, 9.703, 0.0], [0.0, 4.158, 0.0], [0.0, 9.703, 0.0], [0.0, 0.0, 1.96], [0.0, 5.545, 1.96], [3.921, 0.0, 1.96], [3.921, 5.545, 1.96], [5.881, 6.931, 1.96], [5.881, 1.386, 1.96], [1.96, 6.931, 1.96], [1.96, 1.386, 1.96], [1.96, 2.772, 3.921], [1.96, 8.317, 3.921], [5.881, 2.772, 3.921], [5.881, 8.317, 3.921], [0.0, 9.703, 3.921], [0.0, 4.158, 3.921], [3.921, 9.703, 3.921], [3.921, 4.158, 3.921], [3.921, 5.54, 5.862], [3.914, 0.002, 5.895], [0.001, 5.533, 5.902], [0.003, 0.016, 5.856], [1.962, 1.396, 5.897], [1.96, 6.93, 5.891], [5.878, 1.388, 5.897], [5.878, 6.933, 5.889], [3.928, 4.137, 7.796], [-0.001, 9.72, 7.791], [0.008, 4.138, 7.872], [5.87, 8.358, 7.829], [3.899, 9.734, 7.886], [1.947, 8.325, 7.853], [5.889, 2.748, 7.888], [1.967, 2.746, 7.898], [3.938, 5.589, 9.673], [0.006, 11.044, 9.773], [5.9, 6.963, 9.763], [1.938, 6.909, 9.798], [7.804, 5.522, 9.834], [5.9, 1.37, 9.894], [3.93, 11.091, 9.899], [1.928, 1.387, 9.921], [3.811, 4.156, 11.533], [0.027, 9.582, 11.663], [2.053, 8.244, 11.802], [3.986, 9.629, 11.834], [1.82, 2.926, 11.82], [5.787, 2.804, 11.844], [5.959, 8.178, 11.849], [7.605, 4.372, 11.971], [0.191, 0.243, 13.278], [6.293, 6.263, 13.357], [3.982, 5.554, 13.404], [2.149, 6.975, 13.743], [5.975, 1.33, 13.832], [4.342, 10.69, 13.97], [2.236, 2.578, 14.186], [0.368, 3.701, 14.937], [4.024, 4.001, 15.103], [2.7, 0.471, 15.318], [4.884, 8.857, 15.308], [7.237, 9.188, 15.854], [6.4, 5.994, 15.729], [6.122, 1.566, 16.312], [7.841, 7.234, 17.151], [7.606, 10.962, 17.372], [7.674, 3.243, 17.228], [3.891, 1.299, 17.326], [3.647, 5.001, 17.334], [3.853, 8.89, 17.431], [1.295, 5.214, 17.81], [1.531, 8.936, 17.933], [1.461, 1.505, 18.069], [4.28, 10.656, 18.964], [4.218, 3.22, 18.822], [4.256, 6.911, 18.703], [6.547, 10.794, 19.523], [6.485, 3.355, 19.356], [6.503, 7.035, 19.332], [1.549, 8.838, 20.299], [1.509, 1.475, 20.417], [1.497, 5.215, 20.186], [3.04, 10.684, 21.204], [2.981, 3.325, 21.12], [3.072, 7.008, 21.076], [6.969, 8.877, 21.033], [6.923, 1.532, 21.172], [6.971, 5.229, 20.997], [4.586, 8.836, 21.917], [4.498, 1.448, 22.04], [4.482, 5.116, 21.892], [7.402, 10.638, 22.78], [7.303, 3.437, 22.692], [7.426, 7.063, 22.656], [1.792, 10.686, 23.48], [1.691, 3.45, 23.404], [1.815, 7.165, 23.373]]}}, {"contact_face": "(011)", "contact_strains_percent": [-4.5, -6.3], "area_angstrom2": 65.2, "formula": "Cu12Ge37Se30Si37", "electron_barrier_eV": 0.24, "hole_barrier_eV": 0.8, "interface_energy_J_per_m2": 0.14, "rough_electron_barriers_at_the_semiconductors_upper_and_lower_faces_from_the_field_in_its_middle_eV": [-0.03, 0.51], "k_mesh": [4, 4, 1], "largest_force_eV_per_angstrom": 0.07, "relaxation_settled": true, "thickest_mixed_layer_angstrom": 0.9, "contact_atoms": 42, "contact_atoms_over_3.6_angstrom_from_the_semiconductors": 26, "structure_from_the_learned_potential": {"lattice_angstrom": [[3.921, 5.545, 0.0], [-7.841, 5.545, 0.0], [-0.973, 4.312, 37.637]], "species": ["Cu", "Cu", "Cu", "Se", "Se", "Se", "Se", "Cu", "Se", "Si", "Si", "Ge", "Ge", "Se", "Si", "Ge", "Si", "Si", "Ge", "Ge", "Ge", "Si", "Si", "Ge", "Ge", "Si", "Si", "Si", "Si", "Ge", "Ge", "Ge", "Si", "Si", "Si", "Ge", "Ge", "Ge", "Si", "Si", "Si", "Ge", "Ge", "Ge", "Si", "Si", "Si", "Ge", "Ge", "Ge", "Si", "Si", "Si", "Ge", "Ge", "Ge", "Si", "Si", "Si", "Ge", "Ge", "Ge", "Si", "Si", "Si", "Ge", "Ge", "Ge", "Ge", "Ge", "Si", "Ge", "Si", "Si", "Si", "Ge", "Si", "Ge", "Ge", "Si", "Ge", "Se", "Si", "Se", "Ge", "Si", "Se", "Se", "Se", "Se", "Se", "Se", "Cu", "Cu", "Cu", "Cu", "Se", "Se", "Se", "Se", "Se", "Se", "Se", "Se", "Cu", "Cu", "Cu", "Cu", "Se", "Se", "Se", "Se", "Se", "Se", "Se", "Se"], "cartesian_positions_angstrom": [[1.632, 7.058, -15.34], [-2.551, 5.613, -15.107], [-2.401, 9.703, -15.134], [-1.809, 7.592, -13.99], [-4.585, 5.399, -13.765], [3.454, 4.913, -13.757], [-1.087, 2.742, -13.673], [-6.922, 6.756, -13.25], [0.374, 5.685, -12.205], [-2.503, 2.229, -11.986], [-2.158, 8.175, -11.803], [-4.148, 4.026, -11.808], [-4.107, 9.506, -11.652], [1.65, 2.674, -11.511], [0.086, 5.75, -9.887], [-2.013, 6.87, -9.807], [-3.907, 5.41, -9.844], [3.818, 5.499, -9.783], [-1.886, 1.557, -9.749], [-5.885, 6.738, -9.679], [0.06, 4.212, -7.954], [-2.003, 8.287, -7.857], [1.944, 2.725, -7.821], [-3.941, 4.114, -7.834], [-3.957, 9.674, -7.819], [-1.901, 2.868, -7.802], [-3.931, 5.532, -5.889], [-7.852, 5.535, -5.874], [0.028, 5.553, -5.928], [-1.962, 6.914, -5.887], [-5.892, 6.914, -5.854], [1.984, 6.955, -5.886], [-1.96, 8.317, -3.921], [-5.881, 8.317, -3.921], [-1.96, 2.772, -3.921], [-3.921, 4.158, -3.921], [-3.921, 9.703, -3.921], [0.0, 4.158, -3.921], [-3.921, 5.545, -1.96], [0.0, 0.0, -1.96], [0.0, 5.545, -1.96], [-1.96, 6.931, -1.96], [-5.881, 6.931, -1.96], [1.96, 6.931, -1.96], [-1.96, 8.317, 0.0], [-5.881, 8.317, 0.0], [-1.96, 2.772, 0.0], [-3.921, 4.158, 0.0], [-3.921, 9.703, 0.0], [0.0, 4.158, 0.0], [-3.921, 5.545, 1.96], [-7.841, 5.545, 1.96], [0.0, 5.545, 1.96], [-1.96, 6.931, 1.96], [-5.881, 6.931, 1.96], [1.96, 6.931, 1.96], [-1.96, 8.317, 3.921], [1.96, 2.772, 3.921], [-1.96, 2.772, 3.921], [-3.921, 4.158, 3.921], [-3.921, 9.703, 3.921], [0.0, 4.158, 3.921], [-3.93, 5.55, 5.854], [-7.841, 5.565, 5.836], [-0.003, 5.537, 5.932], [-1.96, 6.92, 5.898], [-5.887, 6.939, 5.863], [1.958, 6.949, 5.945], [-3.874, 9.691, 7.739], [-3.943, 4.129, 7.764], [1.961, 2.854, 7.771], [-0.02, 4.193, 7.96], [-1.949, 8.246, 7.91], [-1.985, 2.779, 7.968], [-0.069, 0.137, 9.542], [-5.868, 6.952, 9.64], [-3.978, 5.503, 9.694], [-1.986, 6.836, 9.928], [1.909, 6.976, 9.996], [0.018, 5.49, 10.038], [-3.804, 9.901, 11.441], [-3.914, 4.035, 11.447], [-1.97, 8.435, 11.736], [-5.615, 8.234, 11.732], [0.144, 4.047, 12.073], [-1.34, 2.121, 12.276], [-0.038, 0.395, 13.189], [-2.507, 5.5, 14.017], [-2.405, 7.982, 13.956], [-2.567, 2.501, 14.122], [-4.87, 5.544, 14.454], [0.69, 4.513, 14.363], [2.368, 6.095, 15.455], [-1.229, 4.692, 15.885], [-1.067, 8.989, 15.768], [-5.115, 7.2, 16.094], [-4.796, 9.422, 16.76], [-0.89, 6.809, 17.058], [0.447, 1.428, 16.754], [-3.242, 4.199, 17.293], [-2.628, 9.438, 17.692], [1.301, 6.564, 17.766], [-4.073, 6.256, 18.057], [-0.203, 3.456, 17.714], [1.658, 4.432, 18.964], [-2.221, 7.391, 19.154], [-6.193, 5.84, 19.131], [-2.257, 3.027, 19.231], [-5.937, 7.939, 20.348], [-1.849, 5.143, 20.453], [3.492, 5.441, 20.265], [-0.443, 8.199, 20.561], [-3.74, 7.942, 21.159], [0.308, 5.154, 21.262], [-5.131, 4.658, 21.467], [-1.274, 1.87, 21.136]]}, "structure_relaxed_in_r2scan": {"lattice_angstrom": [[3.921, 5.545, 0.0], [-7.841, 5.545, 0.0], [-0.98, 4.289, 37.61]], "species": ["Cu", "Cu", "Cu", "Se", "Se", "Se", "Se", "Cu", "Se", "Si", "Si", "Ge", "Ge", "Se", "Si", "Ge", "Si", "Si", "Ge", "Ge", "Ge", "Si", "Si", "Ge", "Ge", "Si", "Si", "Si", "Si", "Ge", "Ge", "Ge", "Si", "Si", "Si", "Ge", "Ge", "Ge", "Si", "Si", "Si", "Ge", "Ge", "Ge", "Si", "Si", "Si", "Ge", "Ge", "Ge", "Si", "Si", "Si", "Ge", "Ge", "Ge", "Si", "Si", "Si", "Ge", "Ge", "Ge", "Si", "Si", "Si", "Ge", "Ge", "Ge", "Ge", "Ge", "Si", "Ge", "Si", "Si", "Si", "Ge", "Si", "Ge", "Ge", "Si", "Ge", "Se", "Si", "Se", "Ge", "Si", "Se", "Se", "Se", "Se", "Se", "Se", "Cu", "Cu", "Cu", "Cu", "Se", "Se", "Se", "Se", "Se", "Se", "Se", "Se", "Cu", "Cu", "Cu", "Cu", "Se", "Se", "Se", "Se", "Se", "Se", "Se", "Se"], "cartesian_positions_angstrom": [[1.642, 7.085, -15.318], [-2.578, 5.618, -15.086], [-2.411, 9.715, -15.093], [-1.813, 7.593, -13.963], [-4.596, 5.423, -13.72], [3.452, 4.916, -13.756], [-1.083, 2.759, -13.632], [-6.884, 6.766, -13.302], [0.375, 5.663, -12.185], [-2.507, 2.227, -11.978], [-2.152, 8.209, -11.781], [-4.132, 4.04, -11.789], [-4.116, 9.516, -11.643], [1.656, 2.679, -11.503], [0.075, 5.736, -9.863], [-2.014, 6.872, -9.801], [-3.908, 5.416, -9.824], [3.815, 5.501, -9.773], [-1.901, 1.55, -9.736], [-5.883, 6.738, -9.666], [0.056, 4.198, -7.944], [-2.003, 8.293, -7.857], [1.943, 2.716, -7.81], [-3.939, 4.117, -7.828], [-3.958, 9.673, -7.815], [-1.908, 2.859, -7.784], [-3.931, 5.532, -5.886], [-7.853, 5.531, -5.871], [0.026, 5.553, -5.929], [-1.962, 6.917, -5.891], [-5.893, 6.912, -5.85], [1.982, 6.952, -5.879], [-1.96, 8.317, -3.921], [-5.881, 8.317, -3.921], [-1.96, 2.772, -3.921], [-3.921, 4.158, -3.921], [-3.921, 9.703, -3.921], [0.0, 4.158, -3.921], [-3.921, 5.545, -1.96], [0.0, 0.0, -1.96], [0.0, 5.545, -1.96], [-1.96, 6.931, -1.96], [-5.881, 6.931, -1.96], [1.96, 6.931, -1.96], [-1.96, 8.317, 0.0], [-5.881, 8.317, 0.0], [-1.96, 2.772, 0.0], [-3.921, 4.158, 0.0], [-3.921, 9.703, 0.0], [0.0, 4.158, 0.0], [-3.921, 5.545, 1.96], [-7.841, 5.545, 1.96], [0.0, 5.545, 1.96], [-1.96, 6.931, 1.96], [-5.881, 6.931, 1.96], [1.96, 6.931, 1.96], [-1.96, 8.317, 3.921], [1.96, 2.772, 3.921], [-1.96, 2.772, 3.921], [-3.921, 4.158, 3.921], [-3.921, 9.703, 3.921], [0.0, 4.158, 3.921], [-3.932, 5.545, 5.852], [-7.842, 5.561, 5.836], [-0.004, 5.537, 5.924], [-1.964, 6.922, 5.892], [-5.886, 6.942, 5.868], [1.956, 6.952, 5.94], [-3.876, 9.692, 7.738], [-3.942, 4.131, 7.769], [1.961, 2.847, 7.783], [-0.017, 4.199, 7.952], [-1.956, 8.246, 7.902], [-1.975, 2.78, 7.954], [-0.069, 0.12, 9.557], [-5.868, 6.95, 9.657], [-3.99, 5.494, 9.693], [-2.001, 6.839, 9.929], [1.907, 6.982, 9.982], [0.013, 5.492, 10.024], [-3.818, 9.88, 11.442], [-3.912, 3.998, 11.413], [-1.988, 8.428, 11.739], [-5.637, 8.208, 11.762], [0.12, 4.051, 12.071], [-1.339, 2.112, 12.268], [-0.031, 0.397, 13.177], [-2.486, 5.374, 13.985], [-2.364, 7.922, 13.938], [-2.589, 2.461, 14.104], [-4.85, 5.542, 14.42], [0.704, 4.524, 14.319], [2.396, 6.124, 15.504], [-1.19, 4.725, 15.883], [-1.095, 9.045, 15.792], [-5.07, 7.202, 16.06], [-4.806, 9.431, 16.765], [-0.877, 6.837, 17.038], [0.493, 1.433, 16.78], [-3.228, 4.199, 17.281], [-2.641, 9.442, 17.666], [1.301, 6.549, 17.775], [-4.064, 6.236, 18.064], [-0.19, 3.464, 17.681], [1.633, 4.436, 18.999], [-2.217, 7.394, 19.139], [-6.181, 5.845, 19.145], [-2.262, 3.034, 19.19], [-5.941, 7.951, 20.365], [-1.837, 5.152, 20.424], [3.492, 5.453, 20.251], [-0.448, 8.229, 20.528], [-3.736, 7.935, 21.138], [0.299, 5.169, 21.281], [-5.15, 4.639, 21.498], [-1.221, 1.916, 21.052]]}}], "notes_on_the_results": {"notes": ["at electron barriers under 0.13 eV the Fermi level is inside r²SCAN's own conduction band, whose electrons may hold the barrier up", "the search could add or remove atoms at the chemical potentials given, as if from a reservoir, and the interface energy includes what that gained; had the two crystals been their only source, with pure elements left over, the same cells would give 0.26 J/m², or less if those elements reacted in turn"]}, "run_times": ["structure search with the learned potential PET-MAD, 2 runs (116 to 175 atoms): 584 to 845 s each on 16 vCPUs (AMD EPYC).", "r²SCAN relaxation in our DFT code, 2 runs (116 to 175 atoms): 115 to 270 s each on 16 vCPUs (AMD EPYC).", "r²SCAN single point in our DFT code (175 atoms): 1,233 s on 16 vCPUs (AMD EPYC).", "r²SCAN single point in our DFT code (116 atoms): 171 s on 16 vCPUs (AMD EPYC)."]}